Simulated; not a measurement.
{"formula": "C4H6O6Zn", "space_group": "P2_1/c", "property": "Seebeck coefficient against doping and temperature", "of": {"carriers": "electrons"}, "method": {"name": "Boltzmann equation at a constant relaxation time, on r²SCAN's bands with spin–orbit coupling and without rVV10", "program": "The DFT code and BoltzTraP2 26.3.1", "known_error": "In our only tests with gaps over 1 eV in r²SCAN, on three oxides and TiCoSb, whose gaps reach 2.2 eV, it fell short of all 14 measured coefficients, typically by a third. Our checks add no k-points between the lines that a note describes, so a value can occasionally be off by several times what they show, above all where many bands cross near an edge, as in a supercell."}, "notes": ["Each mass is that of one parabolic band with as many electrons and the same conductivity or Seebeck coefficient.", "While one sign of carrier conducts, the coefficient depends on how the relaxation time changes with energy, and not on its length. The second set of values has scattering in proportion to the density of states, which in doped crystals missed measurements by more, nearly always falling short, and sometimes had the wrong sign.", "The highest power factor is sought among the dopings of 10¹⁷ to 10²¹ per cm³ that give the coefficient the carriers' own sign, and leave the Fermi level within 0.5 eV of the gap.", "Doping only moves the Fermi level in the static crystal's bands, which is crude at 10²¹ per cm³. Phonon drag and polarons are left out, and whether the crystal can be so doped or so heated isn't calculated.", "The remaining notes are on the crystal's structure and ground state.", "The gap in r²SCAN+rVV10 is typically 20 to 30% too narrow, by our tests."], "caution": "Some of these results are doubtful; see the notes after them.", "values": {"net_doping_per_cm3": [1e+18, 1e+19, 1e+20, 1e+21], "seebeck_coefficient_microvolt_per_K": {"300 K": [-705, -507, -308, -104], "600 K": [-741, -542, -343, -137], "900 K": [-757, -558, -359, -152]}, "seebeck_coefficient_with_scattering_by_density_of_states_microvolt_per_K": {"300 K": [-727, -528, -330, -133], "600 K": [-767, -568, -369, -161], "900 K": [-777, -578, -379, -170]}, "seebeck_coefficient_by_axis_microvolt_per_K": {"best conducting": {"300 K": [-709, -510, -311, -107], "600 K": [-744, -545, -346, -139], "900 K": [-758, -560, -361, -153]}, "second": {"300 K": [-649, -450, -250, -33], "600 K": [-681, -482, -282, -70], "900 K": [-704, -505, -306, -100]}, "third": {"300 K": [null, null, null, null], "600 K": [null, null, null, null], "900 K": [null, null, null, null]}}, "conductivity_over_relaxation_time_1e18_per_ohm_m_s": {"300 K": [0.01, 0.1, 1.0, 9.5], "600 K": [0.0091, 0.091, 0.91, 8.5], "900 K": [0.0083, 0.082, 0.82, 7.7]}, "conductivity_over_relaxation_time_by_axis_1e18_per_ohm_m_s": {"best conducting": {"300 K": [0.028, 0.28, 2.8, 27], "600 K": [0.026, 0.26, 2.6, 25], "900 K": [0.024, 0.24, 2.4, 22]}, "second": {"300 K": [0.0017, 0.017, 0.16, 0.94], "600 K": [0.00097, 0.0096, 0.093, 0.62], "900 K": [0.00067, 0.0066, 0.064, 0.47]}, "third": {"300 K": [null, null, null, null], "600 K": [null, null, null, null], "900 K": [null, null, null, null]}}, "fermi_level_above_the_conduction_band_bottom_eV": {"300 K": [-0.16, -0.1, -0.04, 0.04], "600 K": [-0.36, -0.24, -0.12, 0.03], "900 K": [-0.56, -0.39, -0.2, 0.0]}, "conductivity_mass_in_electron_masses": {"300 K": [2.8, 2.8, 2.8, 3.0], "600 K": [3.1, 3.1, 3.1, 3.3], "900 K": [3.4, 3.4, 3.4, 3.7]}, "seebeck_mass_in_electron_masses": {"300 K": [5.2, 5.1, 5.0, 3.8], "600 K": [3.4, 3.4, 3.3, 2.7], "900 K": [2.6, 2.6, 2.5, 2.1]}, "highest_power_factor_over_relaxation_time_1e10_W_per_m_K2_s": {"300 K": 14, "600 K": 18, "900 K": 19}, "doping_at_that_power_factor_per_cm3": {"300 K": 4e+20, "600 K": 6e+20, "900 K": 7e+20}, "seebeck_coefficient_at_that_power_factor_microvolt_per_K": {"300 K": -183, "600 K": -190, "900 K": -192}, "gap_of_these_bands_eV": 3.21}, "structure": {"cell": {"a": 3.319, "b": 10.155, "c": 8.812, "beta": 95.94}, "sites": [["Zn", "2a", 0, 0, 0], ["H", "4e", 0.1684, 0.1308, 0.5645], ["H", "4e", 0.4478, 0.2084, 0.9231], ["H", "4e", 0.5248, 0.6773, 0.3923], ["C", "4e", 0.0854, 0.0558, 0.4794], ["C", "4e", 0.1627, 0.0804, 0.3191], ["O", "4e", 0.0524, 0.5084, 0.7234], ["O", "4e", 0.335, 0.1869, 0.288], ["O", "4e", 0.502, 0.1396, 0.0051]], "relaxed_in": "r²SCAN+rVV10", "starting_structure": "a measured one from the Crystallography Open Database"}, "ground_state": {"method": "r²SCAN+rVV10", "program": "dft", "energy_above_hull_meV_per_atom": 121, "magnetic_order": "none"}, "notes_on_the_results": {"notes": ["The bands have a gap of 3.21 eV, against a gap of 3.21 eV without spin–orbit coupling.", "Within 0.3 eV of their bottom, the conduction bands have minima at the zone-boundary point k = (0, 0, 0.5) (one valley, shared by 2 bands). Here k is in the reciprocal axes of the conventional cell. Valleys with a barrier of under 15 meV between them count as one. Where two bands cross, the interpolation can make the crossing look like a valley.", "The sums count the calculated bands' states within 1.2 eV of the band edges, with BoltzTraP2's limit on the Fermi function's argument (fd._FD_XMAX) set to 60. For the second set, our script finds the mean squared velocity at each energy in bins of 0.005 meV, on up to eight randomly shifted k-meshes.", "BoltzTraP2 interpolated the bands from 434 k-points that symmetry leaves distinct, and misses further points near the edges by about 1 meV. The crystal's lattice planes lie up to 10.2 Å apart, so each k-point near a band edge was put on a line of 12 across the zone, at right angles to those planes. As a check, the sums were repeated with lines of half as many, and with a Fourier series that is smoother from one line to the next, each time with other random shifts. That changes the given tables of Seebeck coefficients and conductivities by 4% or less, with a coefficient's size taken as at least 86 μV/K and at most 500. Any that it changes by over 5%, or doesn't give, is null, as is an axis's coefficient wherever its conductivity is. So is any mass or power factor that rests on one, or itself changes by over 10%, or whose best doping isn't settled.", "The values without an axis are for grains of all orientations side by side. In so low a symmetry the axes are the conductivity's principal ones, which are found anew at each doping and temperature. It can conduct under 5% as well along the second and along the third as it does at best, so the coefficient there is of little use."]}, "run_times": {"this_property": ["r²SCAN single point (34 atoms, 40 k-points): 14 s on 4 vCPUs (AMD EPYC).", "r²SCAN single point (34 atoms, 132 k-points): 10 s on 16 vCPUs (AMD EPYC).", "r²SCAN single point with band energies, 3 runs (34 atoms, 40 k-points): from 9 s (bands at 46 k-points) to 12 s (bands at 30 k-points) on 16 vCPUs (AMD EPYC), summing to 31 s.", "r²SCAN+SOC single point with band energies, 2 runs (34 atoms, 40 k-points): 25 s (bands at 46 k-points) and 79 s (bands at 166 k-points) on 16 vCPUs (AMD EPYC).", "r²SCAN+SOC single point with band energies, 2 runs (34 atoms, 40 k-points, bands at 132 k-points): 1.9 to 2.1 min each on 16 vCPUs (Intel Xeon).", "BoltzTraP2, band interpolation and Boltzmann transport, 3 runs (34 atoms, 16 bands): from 25 s (221 irreducible k-points) to 32 s (434 irreducible k-points) on 4 vCPUs (AMD EPYC), summing to 88 s.", "BoltzTraP2, band interpolation and search for valleys (34 atoms, 16 bands, 176 irreducible k-points): 3 s on 4 vCPUs (Intel Xeon).", "Together these used 1.8 vCPU-hours."]}}